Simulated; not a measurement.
{"formula": "PtC10N2H8Cl2F2", "space_group": "P-1", "property": "band gap under pressure", "method": {"name": "r²SCAN+rVV10, from cells of slightly less and more volume with the shape and atoms relaxed, at 0 K", "program": "dft", "known_error": "In our tests of r²SCAN on nine mostly stiff crystals without moments, the gap's dE/d ln V was on average 1.0 eV from the measured one and its dE/dP 7 meV per GPa, though a soft crystal's error per GPa can be many times that."}, "notes": ["Its molecules, chains or layers are only weakly bound to one another, so the modulus, and any slope per GPa, is rough.", "The slopes leave out spin–orbit coupling, which can change them.", "The remaining notes are on the crystal's structure and ground state.", "In a crystal of molecules, the gap in r²SCAN+rVV10 was typically 35 to 45% narrower than by G₀W₀ in our tests.", "With spin–orbit coupling a gap in r²SCAN+rVV10 is usually too narrow, so it needn't be nearer the real one than the gap without."], "caution": "Some of these results are doubtful; see the notes after them.", "values": {"gap_slope_with_pressure_meV_per_GPa": -37.8, "gap_slope_with_log_volume_eV": 0.49, "least_direct_gap_slope_with_log_volume_eV": 0.27, "hydrostatic_bulk_modulus_GPa": 12.9}, "structure": {"cell": {"a": 6.728, "b": 7.017, "c": 7.482, "alpha": 64.28, "beta": 63.52, "gamma": 80.8}, "sites": [["N", "2i", 0.1532, 0.2441, 0.7114], ["H", "2i", 0.0043, 0.4656, 0.8398], ["H", "2i", 0.1833, 0.7739, 0.4868], ["H", "2i", 0.3134, 0.0448, 0.5545], ["H", "2i", 0.4565, 0.7116, 0.1545], ["Pt", "1a", 0, 0, 0], ["C", "2i", 0.1183, 0.4446, 0.6931], ["C", "2i", 0.2219, 0.6152, 0.4957], ["C", "2i", 0.2933, 0.2076, 0.5349], ["C", "2i", 0.3698, 0.5823, 0.3113], ["C", "2i", 0.4047, 0.3742, 0.3371], ["Cl", "2i", 0.1342, 0.1307, 0.1613], ["F", "2i", 0.4482, 0.672, 0.8299]], "relaxed_in": "r²SCAN+rVV10", "starting_structure": "a measured one from the Crystallography Open Database"}, "ground_state": {"method": "r²SCAN+rVV10", "program": "dft", "energy_above_hull_meV_per_atom": 280, "band_gap_eV": 2.6, "band_gap_with_spin_orbit_eV": 2.42, "magnetic_order": "none"}, "notes_on_the_results": {"notes": ["With 2% less and more volume (steps of 0.02 in ln V), and the shape and atoms relaxed, the pressure changes by +0.28 and −0.24 GPa, which is a bulk modulus of 12.9 GPa. Each 1% of volume changes a by 0.59%, b by 0.19% and c by 0.32%, and the angles too.", "The r²SCAN+rVV10 gap changes by −11 meV when squeezed and by +9 meV when stretched, so dE/d ln V is 0.49 eV and dE/dP is −37.8 meV per GPa.", "The least direct gap changes by −6 meV when squeezed and by +5 meV when stretched, so its dE/d ln V is 0.27 eV and its dE/dP is −21.0 meV per GPa.", "A slope of under 1 eV in the volume is within the method's error, so even its sign is unsure."]}, "run_times": {"this_property": ["r²SCAN+rVV10 relaxation in a fixed cell, 11 runs (25 atoms, 150 k-points): from 23 s (1 step) to 95 s (5 steps) on 16 vCPUs, summing to 8.0 min.", "r²SCAN+rVV10 single point with band energies, 3 runs (25 atoms, 36 k-points): from 9 s to 12 s (both of those: bands at 39 k-points) on 16 vCPUs (Intel Xeon), summing to 33 s.", "Together these used 2.3 vCPU-hours."]}}